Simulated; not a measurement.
{"formula": "AgAuF4", "space_group": "I4/mcm", "property": "electric field gradients and quadrupole couplings", "method": {"name": "r²SCAN", "program": "dft", "known_error": "These runs use's own PAW data, which differ from the ground state's."}, "notes": ["The gradients are for atoms at rest. Vzz is the tensor's principal value of largest size. A coupling is the size of eQVzz/h, for the isotope's tabulated quadrupole moment Q (Stone, IAEA, INDC(NDS)-0833, 2021).", "Spin–orbit coupling is left out, which can move the gradients at and beside Au. In our tests it moved some heavy elements' by next to nothing, and Bi's in Bi₂Se₃ by over half.", "The remaining notes are on the crystal's structure and ground state.", "r²SCAN puts Cu's and Ag's filled d levels too high, so such a compound's gap is typically 1 to 2 eV too narrow, and can close."], "values": {"sites": {"Ag": {"Vzz_1e21_V_per_m2": 0.56, "asymmetry": 0.0}, "Au": {"Vzz_1e21_V_per_m2": -20.3, "asymmetry": 0.04, "Vzz_axis": "at right angles to c", "isotope": "197Au", "quadrupole_coupling_size_MHz": 268, "highest_NQR_line_MHz": 134}, "F": {"Vzz_1e21_V_per_m2": 21.2, "asymmetry": 0.2}}}, "structure": {"cell": {"a": 5.731, "c": 10.746}, "sites": [["Ag", "4a", 0, 0, 0.25], ["Au", "4d", 0, 0.5, 0], ["F", "16l", 0.1709, 0.6709, 0.1277]], "relaxed_in": "r²SCAN", "starting_structure": "a measured one from the Crystallography Open Database"}, "ground_state": {"method": "r²SCAN", "program": "dft", "energy_above_hull_meV_per_atom": 0, "magnetic_order": "none"}, "notes_on_the_results": {"notes": ["Among the atoms of Au, Vzz lies along 2 different directions.", "By Löwdin's projections in the DFT code, Au's d orbitals hold 8.86 electrons, and dxy + dx²−y² − (dxz + dyz)/2 − dz² is −0.87, with z along the axis of Vzz. These counts move charge from anions to cations, so they compare only between sites with like neighbours, and to about 0.03 electron. A positive imbalance makes Vzz more positive, but uneven p orbitals, which aren't counted, often outweigh it.", "The gradient at Au is less sure than the known error says. Those of linear gold(I) were 11 to 38% too small, and those of square-planar gold(III) up to 1.9 mm/s off, most of all where the measured one is near zero."]}, "run_times": {"this_property": ["r²SCAN single point with electric field gradients (12 atoms, 245 k-points): 13 s on 4 vCPUs (Intel Xeon).", "r²SCAN single point (12 atoms, 245 k-points): 10 s on 4 vCPUs (AMD EPYC).", "Together these used 92 vCPU-seconds."]}}